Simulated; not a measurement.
{"formula": "Ba2CaCoV2F14", "space_group": "C2/c", "property": "relaxed structure and formation energy", "method": {"name": "r²SCAN+U (U = 2.3 eV on Co and 1 eV on V)", "program": "dft", "known_error": "On oxides and halides with a U in our tests, it missed measured formation enthalpies by 0.03 eV per atom and volumes by 1% on average. Its competing phases and elements may have used any of our builds. Put on one zero, their energies agreed within 0.13 meV per atom in nine of ten, but about one magnetic run in fifty ended in another state."}, "notes": ["A learned potential took the relaxation's first steps, and DFT finished it. No distortion of lower symmetry was looked for, except any that an order of spins or orbitals brings, so the crystal may be unstable against one.", "The hull is built from a list of measured and predicted phases of these elements, in the same method. Most of those were relaxed by a learned potential and then loosely by DFT, which in a few left the potential's cell as it was.", "The energies of the metals with a U, and of O₂, F₂ and Cl₂, each have a shift that is fitted to measured formation enthalpies.", "In our tests on fluorides of Cr and Co, the method favoured the metal's higher valence by about 0.2 eV per metal atom, which bears on the energy above the hull.", "A label such as F1 counts that element's sites, in the structure's order.", "The formation energy is relative to bcc Ba, fcc Ca, Co's fitted energy, V's fitted energy and F₂'s fitted energy.", "Our list of phases has no other structure of this formula, so none was compared.", "Its gap is called direct or indirect in the zone of the magnetic cell, which is twice as large as the crystal's primitive cell and folds its bands.", "In our tests on five chlorides and bromides, the gap in r²SCAN with a U was up to 1.5 eV too narrow. We have tested no fluoride, whose gap may be several eV too narrow.", "r²SCAN+U can choose the wrong magnetic order, or give one to a crystal that really has none."], "caution": "Some of these results are doubtful; see the notes after them.", "values": {"formation_energy_eV_per_atom": -3.572, "energy_above_hull_meV_per_atom": 0, "band_gap_eV": 1.84, "gap_is_direct": true, "least_direct_gap_eV": 1.84, "density_g_per_cm3": 4.51, "volume_Å3_per_atom": 13.65, "magnetic_order": "antiferromagnetic", "kind_of_order_is_decided_in_this_method": true, "net_moment_μB_per_formula_unit": 0.0, "dimensions_of_bonding": 3, "is_polar": false, "nearest_neighbours_Å": {"V–F": 1.9, "Co–F": 1.99, "Ca–F": 2.23, "Ba–F": 2.66}, "neighbours": {"Ba": "12 F at 2.66 to 3.19 Å [distorted BaF₁₂ anticuboctahedron]", "Ca": "8 F at 2.23 to 2.54 Å", "Co": "6 F (2 at 1.99, 2 at 2.03 and 2 at 2.16 Å) [CoF₆ octahedron, angles 83 to 97°]", "V": "6 F at 1.90 to 2.00 Å [VF₆ octahedron, angles 85 to 97°]", "F1": "1 V at 1.90 Å, 1 Ca at 2.34 Å and 1 Ba at 2.66 Å", "F2": "1 Co at 1.99 Å, 1 Ca at 2.23 Å and 1 Ba at 2.71 Å", "F3": "1 V at 1.99 Å, 1 Co at 2.03 Å (V–F–Co 131°) and 1 Ba at 2.75 Å", "F4": "1 V at 1.96 Å, 1 Co at 2.16 Å (V–F–Co 126°) and 2 Ba at 2.91 and 2.95 Å", "F5": "1 V at 1.91 Å, 1 Ca at 2.37 Å and 2 Ba at 3.09 Å", "F6": "1 V at 2.00 Å, 1 Ca at 2.54 Å and 2 Ba at 2.75 and 2.82 Å", "F7": "1 V at 1.90 Å and 3 Ba (1 at 2.82, 1 at 2.89 and 1 at 3.19 Å)"}, "shortest_distances_of_other_pairs_Å": {"Ca–V": 3.42, "Ba–V": 3.58, "Co–V": 3.65, "Ca–Co": 3.73, "Ba–Co": 3.98}, "lowest_mixture_of_other_formulas": [{"formula": "BaVF5", "space_group": "P2_12_12_1", "share_of_atoms": 0.7, "formation_energy_eV_per_atom": -3.684, "structure_is_by_analogy": true}, {"formula": "CaF2", "space_group": "Fm-3m", "share_of_atoms": 0.15, "formation_energy_eV_per_atom": -4.259, "structure_is_from": "the Materials Project"}, {"formula": "CoF2", "space_group": "P4_2/mnm", "share_of_atoms": 0.15, "formation_energy_eV_per_atom": -2.363, "structure_is_from": "the Materials Project"}], "energy_above_that_mixture_meV_per_atom": 0}, "structure": {"cell": {"a": 13.726, "b": 5.357, "c": 14.858, "beta": 91.6}, "sites": [["Ba", "8f", 0.1916, 0.4565, 0.1198], ["Ca", "4e", 0, 0.943, 0.25], ["Co", "4a", 0, 0, 0], ["V", "8f", 0.1187, 0.4983, 0.3764], ["F", "8f", 0.0108, 0.41, 0.6579], ["F", "8f", 0.0567, 0.0874, 0.1206], ["F", "8f", 0.0838, 0.308, 0.4858], ["F", "8f", 0.1238, 0.2046, 0.9529], ["F", "8f", 0.1264, 0.2185, 0.2976], ["F", "8f", 0.1613, 0.2827, 0.7758], ["F", "8f", 0.2498, 0.45, 0.4165]], "relaxed_in": "r²SCAN+U (U = 2.3 eV on Co and 1 eV on V)", "before_relaxation": {"source": "a calculated one from the Materials Project", "space_group": "C2/c", "cell": {"a": 13.916, "b": 5.429, "c": 15.265, "beta": 91.18}, "sites": [["Ba", "8f", 0.1902, 0.4524, 0.1206], ["Ca", "4e", 0, 0.9415, 0.25], ["Co", "4a", 0, 0, 0], ["V", "8f", 0.1181, 0.494, 0.3771], ["F", "8f", 0.011, 0.4147, 0.6589], ["F", "8f", 0.0574, 0.0807, 0.1222], ["F", "8f", 0.0811, 0.3056, 0.4861], ["F", "8f", 0.1223, 0.2063, 0.9529], ["F", "8f", 0.126, 0.2121, 0.2986], ["F", "8f", 0.163, 0.2913, 0.7767], ["F", "8f", 0.2494, 0.4432, 0.4161]]}}, "notes_on_the_results": {"notes": ["Through its 12 F, Ba shares faces with 1 Ba and 2 V, edges with 3 Ba, 3 Ca, 1 Co and 2 V, and corners with 2 Ba, 2 Co and 1 V. Through its 8 F, Ca shares edges with 6 Ba and 2 V, and corners with 2 Co and 2 V. Through its 6 F, Co shares edges with 2 Ba, and corners with 4 Ba, 2 Ca and 4 V. Through its 6 F, V shares faces with 2 Ba, edges with 2 Ba and 1 Ca, and corners with 1 Ba, 1 Ca and 2 Co.", "The relaxed crystal is itself among the listed phases, one from the Materials Project, and the Materials Project or the COD lists a sample in its space group.", "Occupations of the d shells' natural orbitals, out of 1 for each spin, with U = 2.3 eV on Co and 1 eV on V: Co, majority 1.00 × 4, 0.99 and minority 1.00 × 2, 0.10, 0.07, 0.03; V, majority 0.99 × 2, 0.23, 0.18, 0.12 and minority 0.19, 0.17, 0.10, 0.07 × 2.", "The electrons with a U may settle in several states, and this is the lowest that a search found in this cell."]}, "run_times": {"relaxation_and_ground_state": ["The learned potential PET-OMat, first guess at the structure, which DFT may not use (40 atoms): 13 s on 4 vCPUs (AMD EPYC).", "r²SCAN+U single point, 32 runs: from 14 s (40 atoms, 24 k-points, light settings) to 2.9 min (80 atoms, 48 k-points, spin-polarised) on 16 vCPUs (AMD EPYC), summing to 30 min.", "r²SCAN+U search for the lowest filling of the orbitals (40 atoms, 9 k-points, spin-polarised, light settings): 18 min on 4 vCPUs (AMD EPYC).", "r²SCAN+U search for the lowest filling of the orbitals (80 atoms, 4 k-points, spin-polarised, light settings): 5.2 min on 16 vCPUs (AMD EPYC).", "r²SCAN+U relaxation (40 atoms, 24 k-points, spin-polarised, 10 steps): 91 s on 16 vCPUs (AMD EPYC).", "r²SCAN+U single point with band energies, 2 runs (80 atoms, 48 k-points, spin-polarised): 2.4 min (bands at 23 k-points) and 3.5 min (bands at 36 k-points) on 16 vCPUs (AMD EPYC).", "Together these used 13 vCPU-hours."]}}